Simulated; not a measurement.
{"material": "ZnS₀.₁₈₇₅Se₀.₈₁₂₅/Ge on Ge(110)", "family": "junctions between semiconductors of different families", "design": {"substrate": "Ge", "face": "110", "first": "ZnS0.1875Se0.8125", "second": "Ge"}, "junction": "ZnS₀.₁₈₇₅Se₀.₈₁₂₅/Ge on Ge(110)", "substrate": "Ge", "face": "110", "method": "VASP. Each layer is strained to the substrate's lattice and relaxed in r²SCAN+rVV10. Its band edges are HSE06's, plus the shift that spin–orbit coupling gives the valence edge in r²SCAN. A superlattice of the two, relaxed in r²SCAN, lines them up. An alloy's conduction edge is the centre of its lowest unfolded valley. Its valence edge comes from the centre of its cell's three top levels, split again by the standard three-band formula, with its parents' calculated splitting under this strain and the cell's own strength of spin–orbit coupling.", "check_against_measurements": {"summary": "Against 14 measured junctions between families, the barrier for holes missed by 0.38 eV on average and by up to 0.75. Ten have germanium or its tin alloy as one side, six of them from one laboratory, and all ten steps came out too large in size. Only two join a III–V to a II–VI, and both came out about 0.2 eV too small. The other two, with silicon and copper chloride, came out 0.6 eV too small, and silicon-rich layers were left out of these rules after that was seen. Ten were measured on (001), where the offset depends on the interface's make-up, and all were calculated on (110). Barriers for electrons missed by 0.34 on average, their changes were no better than predicting none, and the gaps weren't scored.", "properties": {"barrier for holes": {"bar": "missed, with values 0.38 eV off on average against a bar of 0.34, though its error in a change is 0.17 where predicting no change has 0.49", "least_change_taken_as_resolved": "0.65 eV"}}, "failed": {"barrier for electrons": "an error in a change of 0.34 eV, against a bar of 0.17 and 0.33 for predicting no change"}}, "limits": "The atoms are at rest and the interfaces abrupt. Each layer is taken as coherent and uniform, whether or not it could be grown so. This method's gaps are mostly too small, by up to about 0.3 eV in cubic III–V compounds, 0.5 in cubic II–VI ones and 0.9 in ZnO, so it can close a narrow gap that is really open. Real interfaces between families mix and dope each other, which is left out. Against the centre of the top levels in cells of 256 atoms, in r²SCAN without spin–orbit coupling, an alloy's valence edge was mostly within 0.04 eV, but up to 0.12 too low in alloys of very unlike anions, whose highest, partly localised level lay up to 0.18 above it. The small cell also mixes the valleys, so the conduction edge can lie 0.3 eV above the cell's lowest level, and is then uncertain by about 0.1.", "definition": "A barrier is the step in energy that a carrier meets in passing from the first layer into the second, as the mean of the superlattice's two interfaces. For electrons it is the second layer's conduction edge less the first's, and for holes the first layer's valence edge less the second's.", "barriers_eV": {"HSE06": {"electrons": -0.026, "holes": -1.604}, "HSE06 with spin–orbit coupling": {"electrons": -0.026, "holes": -1.618}}, "alignment_as_calculated": "of type I, with both carriers in the second layer, though its smaller barrier is near enough to zero for the method's error to change the type", "first_layer": {"material": "ZnS0.1875Se0.8125", "cell": "one special quasirandom structure of 32 atoms", "unstrained_a_by_Vegards_law_A": 5.595, "mean_strain_in_plane_percent": 0.98, "strain_along_growth_axis_percent": -0.7, "mean_tensile_stress_in_plane_GPa": 1.3, "mean_bond_lengths_A": {"Zn–S": 2.358, "Zn–Se": 2.451}, "band_gap_eV": {"HSE06": 2.442, "HSE06 with spin–orbit coupling": 2.36}, "HSE06_valleys_above_conduction_edge_eV": {"Γ": [0.0], "L": [1.18, 1.18, 1.32, 1.32], "X": [1.37, 1.38, 1.38], "Δ": [1.49, 1.51, 1.49]}, "splitting_of_top_two_valence_bands_from_its_parents_under_this_strain_eV": 0.072, "small_cells_own_highest_level_above_the_valence_edge_eV": 0.006, "structure_before_relaxing": {"cell_A": [[7.99, 0.0, 0.0], [0.0, 11.3, 0.0], [0.0, 0.0, 7.866]], "symbols": ["Zn", "S", "Zn", "S", "Zn", "Se", "Zn", "Se", "Zn", "S", "Zn", "Se", "Zn", "Se", "Zn", "Se", "Zn", "Se", "Zn", "Se", "Zn", "Se", "Zn", "Se", "Zn", "Se", "Zn", "Se", "Zn", "Se", "Zn", "Se"], "positions_A": [[0.0, 0.0, 0.983], [0.0, 1.412, 2.95], [1.998, 2.825, 2.95], [1.998, 4.238, 0.983], [0.0, 0.0, 4.916], [0.0, 1.412, 6.883], [1.998, 2.825, 6.883], [1.998, 4.238, 4.916], [0.0, 5.65, 0.983], [0.0, 7.062, 2.95], [1.998, 8.475, 2.95], [1.998, 9.888, 0.983], [0.0, 5.65, 4.916], [0.0, 7.062, 6.883], [1.998, 8.475, 6.883], [1.998, 9.888, 4.916], [3.995, 0.0, 0.983], [3.995, 1.412, 2.95], [5.993, 2.825, 2.95], [5.993, 4.238, 0.983], [3.995, 0.0, 4.916], [3.995, 1.412, 6.883], [5.993, 2.825, 6.883], [5.993, 4.238, 4.916], [3.995, 5.65, 0.983], [3.995, 7.062, 2.95], [5.993, 8.475, 2.95], [5.993, 9.888, 0.983], [3.995, 5.65, 4.916], [3.995, 7.062, 6.883], [5.993, 8.475, 6.883], [5.993, 9.888, 4.916]]}, "structure_after_relaxing": {"cell_A": [[7.99, 0.0, 0.0], [0.0, 11.3, 0.0], [0.0, 0.0, 7.857]], "symbols": ["Zn", "S", "Zn", "S", "Zn", "Se", "Zn", "Se", "Zn", "S", "Zn", "Se", "Zn", "Se", "Zn", "Se", "Zn", "Se", "Zn", "Se", "Zn", "Se", "Zn", "Se", "Zn", "Se", "Zn", "Se", "Zn", "Se", "Zn", "Se"], "positions_A": [[0.002, 0.047, 1.045], [0.014, 1.437, 2.937], [1.934, 2.822, 2.888], [1.973, 4.243, 1.006], [0.011, 0.056, 4.845], [0.014, 1.429, 6.881], [1.982, 2.885, 6.941], [1.977, 4.24, 4.894], [0.06, 5.639, 1.044], [0.009, 7.051, 2.933], [1.933, 8.412, 2.945], [1.978, 9.895, 1.002], [0.005, 5.693, 4.847], [0.006, 7.046, 6.887], [1.983, 8.476, 6.875], [1.977, 9.893, 4.889], [3.996, -0.017, 0.995], [3.985, 1.448, 2.94], [6.06, 2.767, 2.941], [6.01, 4.251, 1.002], [3.985, -0.006, 4.899], [3.983, 1.44, 6.884], [6.008, 2.83, 6.878], [6.015, 4.245, 4.89], [3.928, 5.573, 0.996], [3.987, 7.061, 2.933], [6.058, 8.403, 2.937], [6.015, 9.897, 1.002], [3.992, 5.628, 4.899], [3.986, 7.052, 6.889], [6.005, 8.469, 6.881], [6.013, 9.896, 4.888]]}}, "second_layer": {"material": "Ge", "cell": "four atoms", "unstrained_a_by_Vegards_law_A": 5.65, "mean_strain_in_plane_percent": 0.0, "strain_along_growth_axis_percent": -0.0, "mean_tensile_stress_in_plane_GPa": -0.1, "mean_bond_lengths_A": {"Ge–Ge": 2.447}, "band_gap_eV": {"HSE06": 0.812, "HSE06 with spin–orbit coupling": 0.716}, "HSE06_valleys_above_conduction_edge_eV": {"L": [-0.0, -0.0, 0.0, 0.0], "Γ": [0.09], "Δ": [0.24, 0.24, 0.24], "X": [0.44, 0.44, 0.44]}, "r2SCAN_splitting_of_top_two_valence_bands_eV": 0.0, "structure_before_relaxing": {"cell_A": [[3.995, 0.0, 0.0], [0.0, 5.65, 0.0], [0.0, 0.0, 3.995]], "symbols": ["Ge", "Ge", "Ge", "Ge"], "positions_A": [[0.0, 0.0, 0.999], [0.0, 1.412, 2.996], [1.998, 2.825, 2.996], [1.998, 4.238, 0.999]]}, "structure_after_relaxing": {"cell_A": [[3.995, 0.0, 0.0], [0.0, 5.65, 0.0], [0.0, 0.0, 3.995]], "symbols": ["Ge", "Ge", "Ge", "Ge"], "positions_A": [[0.0, 0.0, 0.999], [0.0, 1.412, 2.996], [1.998, 2.825, 2.996], [1.998, 4.238, 0.999]]}}, "superlattice_before_relaxing": {"cell_A": [[7.99, 0.0, 0.0], [0.0, 11.3, 0.0], [0.0, 0.0, 31.695]], "symbols": ["Zn", "S", "Zn", "S", "Zn", "Se", "Zn", "Se", "Zn", "S", "Zn", "Se", "Zn", "Se", "Zn", "Se", "Zn", "Se", "Zn", "Se", "Zn", "Se", "Zn", "Se", "Zn", "Se", "Zn", "Se", "Zn", "Se", "Zn", "Se", "Zn", "S", "Zn", "S", "Zn", "Se", "Zn", "Se", "Zn", "S", "Zn", "Se", "Zn", "Se", "Zn", "Se", "Zn", "Se", "Zn", "Se", "Zn", "Se", "Zn", "Se", "Zn", "Se", "Zn", "Se", "Zn", "Se", "Zn", "Se", "Ge", "Ge", "Ge", "Ge", "Ge", "Ge", "Ge", "Ge", "Ge", "Ge", "Ge", "Ge", "Ge", "Ge", "Ge", "Ge", "Ge", "Ge", "Ge", "Ge", "Ge", "Ge", "Ge", "Ge", "Ge", "Ge", "Ge", "Ge", "Ge", "Ge", "Ge", "Ge", "Ge", "Ge", "Ge", "Ge", "Ge", "Ge", "Ge", "Ge", "Ge", "Ge", "Ge", "Ge", "Ge", "Ge", "Ge", "Ge", "Ge", "Ge", "Ge", "Ge", "Ge", "Ge", "Ge", "Ge", "Ge", "Ge", "Ge", "Ge", "Ge", "Ge", "Ge", "Ge"], "positions_A": [[0.002, 0.047, 1.045], [0.014, 1.437, 2.937], [1.934, 2.822, 2.888], [1.973, 4.243, 1.006], [0.011, 0.056, 4.845], [0.014, 1.429, 6.881], [1.982, 2.885, 6.941], [1.977, 4.24, 4.894], [0.06, 5.639, 1.044], [0.009, 7.051, 2.933], [1.933, 8.412, 2.945], [1.978, 9.895, 1.002], [0.005, 5.693, 4.847], [0.006, 7.046, 6.887], [1.983, 8.476, 6.875], [1.977, 9.893, 4.889], [3.996, 11.283, 0.995], [3.985, 1.448, 2.94], [6.06, 2.767, 2.941], [6.01, 4.251, 1.002], [3.985, 11.294, 4.899], [3.983, 1.44, 6.884], [6.008, 2.83, 6.878], [6.015, 4.245, 4.89], [3.928, 5.573, 0.996], [3.987, 7.061, 2.933], [6.058, 8.403, 2.937], [6.015, 9.897, 1.002], [3.992, 5.628, 4.899], [3.986, 7.052, 6.889], [6.005, 8.469, 6.881], [6.013, 9.896, 4.888], [0.002, 0.047, 8.902], [0.014, 1.437, 10.794], [1.934, 2.822, 10.745], [1.973, 4.243, 8.863], [0.011, 0.056, 12.702], [0.014, 1.429, 14.739], [1.982, 2.885, 14.798], [1.977, 4.24, 12.751], [0.06, 5.639, 8.902], [0.009, 7.051, 10.79], [1.933, 8.412, 10.802], [1.978, 9.895, 8.86], [0.005, 5.693, 12.704], [0.006, 7.046, 14.744], [1.983, 8.476, 14.733], [1.977, 9.893, 12.747], [3.996, 11.283, 8.852], [3.985, 1.448, 10.797], [6.06, 2.767, 10.799], [6.01, 4.251, 8.86], [3.985, 11.294, 12.757], [3.983, 1.44, 14.741], [6.008, 2.83, 14.736], [6.015, 4.245, 12.747], [3.928, 5.573, 8.854], [3.987, 7.061, 10.791], [6.058, 8.403, 10.794], [6.015, 9.897, 8.86], [3.992, 5.628, 12.757], [3.986, 7.052, 14.746], [6.005, 8.469, 14.739], [6.013, 9.896, 12.746], [7.99, 0.0, 16.713], [7.99, 1.412, 18.711], [1.998, 2.825, 18.711], [1.998, 4.238, 16.713], [7.99, 0.0, 20.708], [7.99, 1.412, 22.706], [1.998, 2.825, 22.706], [1.998, 4.238, 20.708], [7.99, 0.0, 24.704], [7.99, 1.412, 26.701], [1.998, 2.825, 26.701], [1.998, 4.238, 24.704], [7.99, 0.0, 28.699], [7.99, 1.412, 30.696], [1.998, 2.825, 30.696], [1.998, 4.238, 28.699], [7.99, 5.65, 16.713], [7.99, 7.062, 18.711], [1.998, 8.475, 18.711], [1.998, 9.888, 16.713], [7.99, 5.65, 20.708], [7.99, 7.062, 22.706], [1.998, 8.475, 22.706], [1.998, 9.888, 20.708], [7.99, 5.65, 24.704], [7.99, 7.062, 26.701], [1.998, 8.475, 26.701], [1.998, 9.888, 24.704], [7.99, 5.65, 28.699], [7.99, 7.062, 30.696], [1.998, 8.475, 30.696], [1.998, 9.888, 28.699], [3.995, 0.0, 16.713], [3.995, 1.412, 18.711], [5.993, 2.825, 18.711], [5.993, 4.238, 16.713], [3.995, 0.0, 20.708], [3.995, 1.412, 22.706], [5.993, 2.825, 22.706], [5.993, 4.238, 20.708], [3.995, 0.0, 24.704], [3.995, 1.412, 26.701], [5.993, 2.825, 26.701], [5.993, 4.238, 24.704], [3.995, 0.0, 28.699], [3.995, 1.412, 30.696], [5.993, 2.825, 30.696], [5.993, 4.238, 28.699], [3.995, 5.65, 16.713], [3.995, 7.062, 18.711], [5.993, 8.475, 18.711], [5.993, 9.888, 16.713], [3.995, 5.65, 20.708], [3.995, 7.062, 22.706], [5.993, 8.475, 22.706], [5.993, 9.888, 20.708], [3.995, 5.65, 24.704], [3.995, 7.062, 26.701], [5.993, 8.475, 26.701], [5.993, 9.888, 24.704], [3.995, 5.65, 28.699], [3.995, 7.062, 30.696], [5.993, 8.475, 30.696], [5.993, 9.888, 28.699]]}, "superlattice_after_relaxing": {"cell_A": [[7.99, 0.0, 0.0], [0.0, 11.3, 0.0], [0.0, 0.0, 31.695]], "symbols": ["Zn", "S", "Zn", "S", "Zn", "Se", "Zn", "Se", "Zn", "S", "Zn", "Se", "Zn", "Se", "Zn", "Se", "Zn", "Se", "Zn", "Se", "Zn", "Se", "Zn", "Se", "Zn", "Se", "Zn", "Se", "Zn", "Se", "Zn", "Se", "Zn", "S", "Zn", "S", "Zn", "Se", "Zn", "Se", "Zn", "S", "Zn", "Se", "Zn", "Se", "Zn", "Se", "Zn", "Se", "Zn", "Se", "Zn", "Se", "Zn", "Se", "Zn", "Se", "Zn", "Se", "Zn", "Se", "Zn", "Se", "Ge", "Ge", "Ge", "Ge", "Ge", "Ge", "Ge", "Ge", "Ge", "Ge", "Ge", "Ge", "Ge", "Ge", "Ge", "Ge", "Ge", "Ge", "Ge", "Ge", "Ge", "Ge", "Ge", "Ge", "Ge", "Ge", "Ge", "Ge", "Ge", "Ge", "Ge", "Ge", "Ge", "Ge", "Ge", "Ge", "Ge", "Ge", "Ge", "Ge", "Ge", "Ge", "Ge", "Ge", "Ge", "Ge", "Ge", "Ge", "Ge", "Ge", "Ge", "Ge", "Ge", "Ge", "Ge", "Ge", "Ge", "Ge", "Ge", "Ge", "Ge", "Ge", "Ge", "Ge"], "positions_A": [[0.002, 0.021, 0.982], [0.017, 1.286, 2.974], [1.939, 2.654, 2.883], [1.977, 4.119, 1.005], [0.011, -0.096, 4.864], [0.013, 1.285, 6.885], [1.986, 2.733, 6.913], [1.981, 4.091, 4.873], [0.078, 5.611, 0.969], [0.013, 6.895, 2.968], [1.935, 8.241, 2.942], [1.981, 9.791, 1.015], [0.009, 5.536, 4.864], [0.011, 6.9, 6.888], [1.989, 8.328, 6.853], [1.98, 9.747, 4.869], [4.001, 11.244, 0.923], [3.989, 1.291, 2.966], [6.064, 2.601, 2.934], [6.01, 4.154, 1.013], [3.989, 11.141, 4.916], [3.985, 1.29, 6.889], [6.005, 2.682, 6.857], [6.016, 4.098, 4.869], [3.914, 5.541, 0.915], [3.989, 6.904, 2.959], [6.063, 8.226, 2.941], [6.017, 9.786, 1.025], [3.993, 5.475, 4.915], [3.988, 6.904, 6.892], [6.007, 8.316, 6.858], [6.015, 9.747, 4.871], [0.004, -0.109, 8.892], [0.017, 1.289, 10.778], [1.937, 2.669, 10.696], [1.974, 4.094, 8.826], [0.009, -0.112, 12.67], [0.0, 1.323, 14.693], [1.992, 2.807, 14.785], [1.976, 4.087, 12.684], [0.06, 5.483, 8.888], [0.013, 6.894, 10.776], [1.934, 8.255, 10.768], [1.983, 9.745, 8.835], [0.006, 5.53, 12.686], [-0.0, 6.979, 14.696], [1.992, 8.461, 14.8], [1.975, 9.737, 12.702], [4.002, 11.13, 8.85], [3.988, 1.297, 10.794], [6.064, 2.615, 10.765], [6.008, 4.103, 8.835], [3.994, 11.109, 12.731], [3.997, 1.319, 14.698], [6.001, 2.807, 14.8], [6.021, 4.089, 12.708], [3.925, 5.423, 8.849], [3.989, 6.905, 10.79], [6.063, 8.239, 10.755], [6.018, 9.743, 8.832], [3.996, 5.452, 12.745], [3.996, 6.975, 14.7], [6.0, 8.468, 14.79], [6.021, 9.739, 12.685], [7.989, 0.032, 16.824], [7.988, 1.594, 18.716], [1.995, 3.005, 18.736], [2.0, 4.291, 16.662], [7.988, 0.158, 20.708], [7.987, 1.572, 22.708], [1.994, 2.985, 22.737], [1.994, 4.395, 20.741], [7.987, 0.157, 24.704], [7.985, 1.561, 26.705], [1.994, 2.97, 26.739], [1.993, 4.392, 24.74], [7.99, 0.171, 28.714], [7.993, 1.476, 30.778], [1.994, 2.89, 30.651], [1.999, 4.416, 28.725], [7.989, 5.682, 16.823], [7.988, 7.243, 18.715], [1.995, 8.654, 18.739], [2.0, 9.943, 16.672], [7.987, 5.807, 20.707], [7.987, 7.219, 22.707], [1.994, 8.631, 22.731], [1.994, 10.045, 20.74], [7.987, 5.807, 24.705], [7.986, 7.22, 26.699], [1.994, 8.631, 26.719], [1.993, 10.045, 24.723], [7.988, 5.818, 28.697], [8.005, 7.092, 30.774], [1.995, 8.503, 30.589], [1.999, 10.065, 28.707], [3.994, 0.041, 16.829], [3.993, 1.596, 18.722], [5.991, 3.005, 18.74], [5.988, 4.291, 16.671], [3.991, 0.157, 20.709], [3.991, 1.572, 22.707], [5.989, 2.982, 22.731], [5.99, 4.396, 20.74], [3.991, 0.155, 24.699], [3.995, 1.563, 26.693], [5.99, 2.977, 26.72], [5.99, 4.394, 24.725], [3.991, 0.181, 28.702], [3.99, 1.47, 30.774], [5.994, 2.859, 30.597], [5.987, 4.413, 28.705], [3.994, 5.691, 16.828], [3.993, 7.245, 18.721], [5.991, 8.655, 18.738], [5.988, 9.942, 16.669], [3.992, 5.806, 20.708], [3.991, 7.219, 22.706], [5.989, 8.63, 22.733], [5.99, 10.045, 20.741], [3.992, 5.805, 24.701], [3.994, 7.223, 26.687], [5.99, 8.636, 26.727], [5.99, 10.046, 24.727], [3.994, 5.829, 28.684], [3.98, 7.087, 30.77], [5.995, 8.476, 30.614], [5.987, 10.056, 28.731]]}, "run_times": ["r²SCAN+rVV10 relaxation of a strained layer in VASP, 2 runs (4 to 32 atoms): 65 to 2,042 s each on 16 vCPUs (Intel Xeon).", "r²SCAN and HSE06 levels of a strained layer in VASP, 2 runs (4 to 32 atoms): 246 to 1,776 s each on 16 vCPUs (Intel Xeon).", "r²SCAN levels of a strained layer, without and with spin–orbit coupling, in VASP, 2 runs (4 to 32 atoms): 62 to 640 s each on 16 vCPUs (Intel Xeon).", "r²SCAN relaxation of the superlattice in VASP (128 atoms): 3,159 s on 60 vCPUs (AMD EPYC)."]}